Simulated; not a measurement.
{"formula": "LaY7Sc2", "space_group": "Immm", "property": "a calculation that gave no result", "of": {"calculation": "a calculation of field gradients", "settings": {"element": "Sc", "spin_orbit": false}}, "method": {"name": "a calculation of field gradients, for the crystal as relaxed in r²SCAN", "program": "dft"}, "notes": ["The remaining notes are on the crystal's structure and ground state.", "r²SCAN can give a metal moments that are too large, or that the real one lacks, and can choose the wrong order."], "caution": "The crystal's structure or ground state is in some doubt; see the notes after the results.", "structure": {"cell": {"a": 5.435, "b": 7.101, "c": 16.707}, "sites": [["La", "2a", 0, 0, 0], ["Y", "2d", 0.5, 0, 0.5], ["Y", "4i", 0, 0, 0.2027], ["Y", "8l", 0, 0.2473, 0.386], ["Sc", "4j", 0.5, 0, 0.3003]], "relaxed_in": "r²SCAN", "starting_structure": "a calculated one from the Alexandria database"}, "ground_state": {"method": "r²SCAN", "program": "dft", "energy_above_hull_meV_per_atom": 65, "magnetic_order": "antiferromagnetic"}, "notes_on_the_results": {"notes": ["The electrons settled in another state when they were calculated again.", "The remaining notes are on the crystal's structure and ground state.", "In its magnetic order, a distortion strains the crystal by up to 0.2%, which is averaged out in the structure that is given."]}, "run_times": {"this_calculation": ["r²SCAN single point with electric field gradients, 3 runs (20 atoms, spin-polarised): from 6.1 min to 9.8 min (both of those: 144 k-points) on 16 vCPUs (AMD EPYC), summing to 23 min.", "r²SCAN single point with electric field gradients, with its SCF unconverged (20 atoms, 288 k-points, spin-polarised): 5.6 min on 16 vCPUs (AMD EPYC).", "Together these used 7.7 vCPU-hours."]}}